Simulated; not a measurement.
{"formula": "Sr4PdAu3", "space_group": "Pmm2", "property": "relaxed structure and formation energy", "method": {"name": "r²SCAN", "program": "dft", "known_error": "On alloys and other crystals with few anions or none in our tests, it missed measured formation enthalpies by 0.05 eV per atom and volumes by 1.5% on average. Its competing phases and elements may have used any of our builds. Put on one zero, their energies agreed within 0.13 meV per atom in nine of ten, but about one magnetic run in fifty ended in another state."}, "notes": ["A learned potential took the relaxation's first steps, and DFT finished it. No distortion of lower symmetry was looked for, except any that an order of spins or orbitals brings, so the crystal may be unstable against one.", "The values with spin–orbit coupling rest on a further run, with no atom moved. All the others leave it out.", "The hull is built from a list of measured and predicted phases of these elements, in the same method. Most of those were relaxed by a learned potential and then loosely by DFT, which in a few left the potential's cell as it was.", "In our tests the cohesive energies of 22 transition metals missed by 0.4 eV per atom on average, and a compound carries its elements' errors in proportion.", "The states at the Fermi level are averaged over about 0.1 eV.", "A label such as Sr1 counts that element's sites, in the structure's order.", "The formation energy is relative to fcc Sr (ferromagnetic in r²SCAN, unlike the real metal; the moments lower that metal by about 8 meV per Sr atom), fcc Pd (ferromagnetic in r²SCAN, unlike the real metal; the moments lower that metal by about 10 meV per Pd atom) and fcc Au.", "Our list of phases has no other structure of this formula, so none was compared."], "structure": {"cell": {"a": 4.312, "b": 4.666, "c": 11.515}, "sites": [["Sr", "1a", 0, 0, 0], ["Sr", "1b", 0, 0.5, 0.2858], ["Sr", "1c", 0.5, 0, 0.5112], ["Sr", "1d", 0.5, 0.5, 0.7817], ["Pd", "1a", 0, 0, 0.7168], ["Au", "1b", 0, 0.5, 0.5716], ["Au", "1c", 0.5, 0, 0.2209], ["Au", "1d", 0.5, 0.5, 0.0682]], "relaxed_in": "r²SCAN", "before_relaxation": {"source": "a calculated one from the Alexandria database", "space_group": "Pmm2", "cell": {"a": 4.307, "b": 4.715, "c": 11.635}, "sites": [["Sr", "1a", 0, 0, 0], ["Sr", "1b", 0, 0.5, 0.2849], ["Sr", "1c", 0.5, 0, 0.5117], ["Sr", "1d", 0.5, 0.5, 0.7812], ["Pd", "1a", 0, 0, 0.7189], ["Au", "1b", 0, 0.5, 0.5696], ["Au", "1c", 0.5, 0, 0.2236], ["Au", "1d", 0.5, 0.5, 0.066]]}}, "values": {"formation_energy_eV_per_atom": -0.774, "energy_above_hull_meV_per_atom": 4, "cohesive_energy_eV_per_atom": 3.47, "band_gap_eV": 0.0, "states_at_fermi_level_per_eV_per_atom": 0.49, "unenhanced_sommerfeld_coefficient_mJ_per_K2_per_mol_of_atoms": 1.15, "density_g_per_cm3": 7.51, "volume_Å3_per_atom": 28.96, "magnetic_order": "none", "formation_energy_with_spin_orbit_eV_per_atom": -0.772, "band_gap_with_spin_orbit_eV": 0.0, "states_at_fermi_level_with_spin_orbit_per_eV_per_atom": 0.52, "dimensions_of_bonding": 3, "is_polar": true, "nearest_neighbours_Å": {"Pd–Au": 2.87, "Au–Au": 2.92, "Sr–Pd": 3.2, "Sr–Au": 3.24}, "neighbours": {"Sr1": "1 Pd at 3.26 Å, 6 Au (4 at 3.27 and 2 at 3.33 Å) and 6 Sr (2 at 4.03 and 4 at 4.05 Å)", "Sr2": "7 Au (4 at 3.26, 1 at 3.29 and 2 at 3.31 Å) and 6 Sr (2 at 4.03 and 4 at 4.10 Å)", "Sr3": "2 Pd at 3.20 Å, 5 Au (4 at 3.25 and 1 at 3.34 Å) and 6 Sr (2 at 3.89 and 4 at 4.10 Å)", "Sr4": "3 Au (2 at 3.24 and 1 at 3.30 Å), 4 Pd at 3.26 Å and 6 Sr (2 at 3.89 and 4 at 4.05 Å)", "Pd": "2 Au at 2.87 Å (109° apart) and 7 Sr (2 at 3.20 and 5 at 3.26 Å)", "Au1": "2 Pd at 2.87 Å (109° apart) and 7 Sr (2 at 3.24, 4 at 3.25 and 1 at 3.29 Å)", "Au2 and Au3": "2 Au at 2.92 Å (106° apart) and 7 Sr at 3.26 to 3.34 Å"}, "lowest_mixture_of_other_formulas": [{"formula": "SrAu", "space_group": "P2_1/m", "share_of_atoms": 0.5, "formation_energy_eV_per_atom": -0.822, "structure_is_from": "the Materials Project"}, {"formula": "Sr2PdAu", "space_group": "P2_1/m", "share_of_atoms": 0.5, "formation_energy_eV_per_atom": -0.735, "structure_is_from": "Alexandria"}], "energy_above_that_mixture_meV_per_atom": 4}, "notes_on_the_results": {"notes": ["The relaxed crystal is itself among the listed phases, one from Alexandria.", "No lower state came from starting with parallel or opposed spins."]}, "run_times": {"relaxation_and_ground_state": ["The learned potential PET-MAD, first guess at the structure, which DFT may not use (8 atoms): 12 s on 4 vCPUs (Intel Xeon).", "r²SCAN single point, 13 runs (8 atoms): from 10 s (128 k-points, light settings) to 39 s (128 k-points, spin-polarised, light settings) on 4 vCPUs, summing to 5.1 min.", "r²SCAN relaxation, 2 runs (8 atoms, 4 steps): 7 s (168 k-points) and 15 s (384 k-points) on 16 vCPUs (AMD EPYC).", "r²SCAN single point with band energies (8 atoms, 210 k-points, bands at 186 k-points): 10 s on 16 vCPUs (AMD EPYC).", "r²SCAN single point with density of states (8 atoms, 96 k-points, 768-point k-mesh for the density of states): 10 s on 16 vCPUs (AMD EPYC).", "r²SCAN+SOC single point with density of states (8 atoms, 96 k-points, 768-point k-mesh for the density of states): 33 s on 16 vCPUs (AMD EPYC).", "Together these used 41 vCPU-minutes."]}}